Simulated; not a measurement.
{"formula": "C12H12N2O2S2Zn", "space_group": "Fdd2", "property": "Bader charges", "method": {"name": "r²SCAN+rVV10, with Bader's analysis of the density", "program": "our DFT code", "known_error": "In our tests on over 100 crystals, our DFT code's and VASP's mean charges of an element differed by 0.01 e in the median, and by about 0.3 e at most, in perchlorates, where our DFT code's match a calculation with all the electrons."}, "notes": ["Sites are numbered by element in the order of the structure's list, and are given only where an element's atoms differ by 0.05 e or more.", "A Bader charge is not an oxidation state: in a salt it's usually smaller, and in an alloy it also counts how the atoms share the space.", "Our own script averages the atoms' charges, and gives any maximum of the density on a bond between two like atoms of a non-metal or metalloid to those atoms.", "The remaining notes are on the crystal's structure and ground state.", "In a crystal of molecules, the gap in r²SCAN+rVV10 was typically 35 to 45% narrower than by G₀W₀ in our tests."], "values": {"mean_charges_e": {"N": -1.32, "H": 0.08, "Zn": 1.12, "C": 0.29, "O": -1.25, "S": -0.24}, "charges_of_unlike_sites_e": {"H1": 0.05, "H2": 0.08, "H3": 0.07, "H4": 0.08, "H5": 0.12, "H6": 0.09, "C1": 0.28, "C2": -0.03, "C3": 0.01, "C4": 0.42, "C5": 0.28, "C6": 0.8}, "mean_basin_volumes_Å3": {"N": 10.6, "H": 6.0, "Zn": 13.0, "C": 9.7, "O": 16.7, "S": 28.0}}, "structure": {"cell": {"a": 7.977, "b": 25.553, "c": 12.25}, "sites": [["N", "16b", 0.0045, 0.1673, 0], ["H", "16b", 0.0022, 0.4598, 0.047], ["H", "16b", 0.0209, 0.1362, 0.5155], ["H", "16b", 0.0152, 0.0715, 0.316], ["H", "16b", 0.0698, 0.3273, 0.6633], ["H", "16b", 0.0735, 0.2423, 0.9542], ["H", "16b", 0.0885, 0.2688, 0.5857], ["Zn", "8a", 0, 0, 0.9875], ["C", "16b", 0.0156, 0.1145, 0.9882], ["C", "16b", 0.0524, 0.3791, 0.0828], ["C", "16b", 0.067, 0.4326, 0.0998], ["C", "16b", 0.087, 0.2013, 0.9339], ["C", "16b", 0.1052, 0.311, 0.5844], ["C", "16b", 0.1182, 0.0934, 0.902], ["O", "16b", 0.1153, 0.2933, 0.139], ["S", "16b", 0.0926, 0.4264, 0.5755]], "relaxed_in": "r²SCAN+rVV10", "starting_structure": "a measured one from the Crystallography Open Database"}, "ground_state": {"method": "r²SCAN+rVV10", "program": "our DFT code", "energy_above_hull_meV_per_atom": 209, "magnetic_order": "none"}, "run_times": {"this_property": ["Our DFT code, r²SCAN+rVV10 single point with Bader charges (62 atoms, 75 k-points): 42 s on 16 vCPUs (AMD EPYC)."]}}